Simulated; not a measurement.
{"formula": "CuCoMnTe3", "space_group": "P2_1/m", "property": "magnetic ground state among collinear orders", "method": {"name": "r²SCAN+rVV10", "program": "dft", "known_error": "On metals of V to Ni other than oxides and halides in our tests, it told rightly whether a magnet has a net moment or is an antiferromagnet in 82 of 96, made strong magnets' net moments 14% too large on average, and gave moments to 13 of 22 that have no magnetic order. Its competing phases and elements may have used any of our builds. Put on one zero, their energies agreed within 0.13 meV per atom in nine of ten, but about one magnetic run in fifty ended in another state."}, "notes": ["The moments are spins alone, and a site's is that within a sphere whose radius is about 0.4 of its atom's shortest bond.", "A label such as Te1 counts that element's sites, in the structure's order.", "The values with spin–orbit coupling rest on a further run, with no atom moved and the spins started along c. All the others leave it out.", "The polarisation is averaged over about 0.1 eV.", "Moments that are too large can reverse the polarisation's sign, as they do in iron.", "In our tests, without rVV10, r²SCAN made most magnetic metals' net moments too large, a few by over half. A weak moment can be several times too large, and even a large one may not be real."], "caution": "Some of these results are doubtful; see the notes after them.", "structure": {"cell": {"a": 7.623, "b": 3.786, "c": 10.237, "beta": 105.97}, "sites": [["Cu", "2e", 0.087, 0.25, 0.0828], ["Co", "2e", 0.5378, 0.25, 0.4319], ["Mn", "2e", 0.7212, 0.25, 0.7021], ["Te", "2e", 0.0795, 0.25, 0.8275], ["Te", "2e", 0.2284, 0.25, 0.4982], ["Te", "2e", 0.4425, 0.25, 0.1758]], "relaxed_in": "r²SCAN+rVV10", "starting_structure": "a calculated one from the Open Quantum Materials Database"}, "values": {"magnetic_order": "ferrimagnetic", "kind_of_order_is_decided_in_this_method": true, "net_moment_μB_per_formula_unit": 1.67, "magnetisation_T": 0.14, "site_moments_μB": {"Co": -1.88, "Mn": 3.9, "Te1": -0.05, "Te2": -0.1, "Te3": -0.11}, "spin_polarisation_at_fermi_level_percent": 30, "with_spin_orbit": {"sizes_of_spin_moments_μB": {"Co": 1.87, "Mn": 3.91}, "net_spin_moment_μB_per_formula_unit": 1.71}, "without_it_on_the_same_k_points": {"sizes_of_spin_moments_μB": {"Co": 1.88, "Mn": 3.91}, "net_spin_moment_μB_per_formula_unit": 1.69}, "list_of_orders": [{"order": "the ground state's order (spins opposed in none of the Co–Co pairs at 2.51 Å, all of the Co–Mn pairs at 2.73 Å, all at 6.45 Å and none of the Mn–Mn pairs at 6.68 Å)", "energy_meV_per_magnetic_atom": -139}, {"order": "spins opposed in none of the Co–Co pairs at 2.51 Å, all of the Co–Mn pairs at 2.73 Å, all at 6.45 Å and all of the Mn–Mn pairs at 6.68 Å", "energy_meV_per_magnetic_atom": -130}, {"order": "spins opposed in half of the Co–Co pairs at 2.51 Å, all of the Co–Mn pairs at 2.73 Å, half at 6.45 Å and half of the Mn–Mn pairs at 6.68 Å (1.5 μB on Co)", "energy_meV_per_magnetic_atom": -48}, {"order": "spins opposed in all of the Co–Co pairs at 2.51 Å, none of the Co–Mn pairs at 2.73 Å, all at 6.45 Å and all of the Mn–Mn pairs at 6.68 Å", "energy_meV_per_magnetic_atom": -35}, {"order": "parallel spins", "energy_meV_per_magnetic_atom": 0}]}, "ground_state": {"method": "r²SCAN+rVV10", "program": "dft", "energy_above_hull_meV_per_atom": 78}, "notes_on_the_results": {"notes": ["By their coarse meshes of k-points, the list's energies can be several meV off.", "Spins are parallel out to 2.51 Å, and opposed in all of the Co–Mn pairs at 2.73 Å and in all at 2.81 Å.", "This is the lowest state found from 35 collinear starts. The list's distances and energies, per Co or Mn atom, are from rougher runs with fewer k-points, on one structure close to the final one. With the two compared states relaxed and with the full k-points, this state lies 66 meV per Co or Mn atom below parallel spins. The list leaves out further states, from +14.3 up."]}}